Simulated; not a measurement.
{"formula": "BaCa2MgPt", "space_group": "P4/mmm", "property": "Bader charges", "method": {"name": "r²SCAN, with Bader's analysis of the density", "program": "our DFT code", "known_error": "In our tests on over 100 crystals, our DFT code's and VASP's mean charges of an element differed by 0.01 e in the median, and by about 0.3 e at most, in perchlorates, where our DFT code's match a calculation with all the electrons."}, "notes": ["A Bader charge is not an oxidation state: in a salt it's usually smaller, and in an alloy it also counts how the atoms share the space.", "Our own script averages the atoms' charges, and gives any maximum of the density on a bond between two like atoms of a non-metal or metalloid to those atoms.", "The values leave out spin–orbit coupling.", "The remaining notes are on the crystal's structure and ground state.", "r²SCAN can give a metal moments that are too large, or that the real one lacks, and can choose the wrong order."], "caution": "Some of these results are doubtful; see the notes after them.", "values": {"mean_charges_e": null}, "structure": {"cell": {"a": 5.628, "c": 5.373}, "sites": [["Ba", "1a", 0, 0, 0], ["Ca", "2e", 0, 0.5, 0.5], ["Mg", "1c", 0.5, 0.5, 0], ["Pt", "1d", 0.5, 0.5, 0.5]], "relaxed_in": "r²SCAN", "starting_structure": "a calculated one from the Alexandria database"}, "ground_state": {"method": "r²SCAN", "program": "our DFT code", "energy_above_hull_meV_per_atom": 81, "magnetic_order": "ferromagnetic"}, "notes_on_the_results": {"notes": ["A run for this analysis departs from the ground state's: a moment differs by 0.75 μB. So one of the two isn't converged, or they are in different states. For that reason its figures, which follow, don't count as the crystal's values.", "Bader charges, in e, as each element's mean: Ba +0.69, Ca +1.15, Mg +0.92 and Pt −3.66.", "The density has maxima away from the nuclei, whose 0.24 electrons per formula unit belong to no atom.", "The atoms' regions have mean volumes, in Å³, of: Ba 41.4, Ca 19.7, Mg 19.2 and Pt 65.9. They leave out 3% of the cell, where the density is under 0.001 electrons per bohr³ or belongs to no atom."]}, "run_times": {"this_property": ["Our DFT code, r²SCAN single point with Bader charges, 2 runs (5 atoms, 500 k-points, spin-polarised): 69 s each on 4 vCPUs (AMD EPYC)."]}}